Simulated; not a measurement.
{"material": "amorphous Al₀.₉Hf₀.₁O₁.₅₅ on monolayer MoS₂", "family": "amorphous insulators on monolayer channels", "design": {"channel": "MoS2", "host": "Al", "guest": "Hf", "share": 0.1, "nitrogen": 0}, "what": "one periodic stack of amorphous Al₀.₉Hf₀.₁O₁.₅₅ and monolayer MoS₂, with two interfaces", "formula": "Al46Hf5Mo12H8O83S24", "method": "A stack is periodic, with one perfect trigonal prismatic sheet of 12 formula units between the two faces of a film of the insulator. The film was melted and quenched alone by the learned potential PET-MAD, with every mass set to 25 u, and four hydrogens on each face, which extra anions balance (two H₂O in an oxide). Restraints kept it within 21 Å, the anions apart, and each hydrogen on an anion near its face. That potential, with D3's dispersion, laid the sheet on the film and set the stack's height. Then r²SCAN+rVV10 relaxed its atoms for up to about eight steps at Γ, and r²SCAN at one other k-point lined up the sheet and the film's middle by the potentials at their atoms. The insulator's edges are medians over 6 cells of the glass alone, which PET-MAD quenched and r²SCAN relaxed. They are from PBE0 with 1/ε∞ of exact exchange, in one snapshot of PET-MAD's zero-point and 300 K vibrations. The sheet is cut from the 2H crystal, as r²SCAN+rVV10 relaxes that. Its edges are the free sheet's in HSE06, each moved as spin–orbit coupling moves r²SCAN's. The code is our DFT code, but for the crystal, the spin–orbit shifts and the glass's ε∞, which are VASP's.", "check_against_measurements": {"summary": "This method failed its check, against 20 barriers for holes by photoemission on MoS₂ and WS₂ of one or more layers. A change of insulator was 1.31 eV off (root mean square), where 0.5 was allowed and predicting no change gives 1.28. The values were 1.0 eV off, and the worst, one each of TiO₂ and ZnO, 2.5 eV. Three changes of channel on silica were 0.95 eV off, against 0.57. Six conduction edges by internal photoemission were from 0.4 eV too low to 1.4 eV too high. These figures are from before hydrogen was tethered to the anions in the melt. The channel's gap, which the barrier for electrons subtracts, is unchecked, as are the density, the permittivity and the bonds.", "properties": {}}, "caveats": ["The barriers rest on the dipoles of the film's faces, which the potential and the assumed amount of hydrogen set, and the standard errors leave that out. The potential feels no long-range field, and nothing keeps a film unpolarised. So a stack's barriers are for the film's middle, between faces whose own can differ by 2 eV. An insulator that is grown on a sheet may meet it quite differently, and its screening of the sheet's gap isn't included.", "A stack has a gap if r²SCAN gives it over 0.3 eV at its one k-point. The others are averaged in, and the mean is unsound if they are the majority.", "By our own rule, a cell is partly crystallised if its cations' strongest Bragg peak is over half a perfect crystal's. Glassy ones have 0.15 to 0.4 of it, and some lie between.", "The hybrid's gaps of these glasses can miss those of real films by about 2 eV either way. Silica's is 9.9 eV against a measured 8.9 (Afanas'ev and Stesmans, 2000).", "The quick quench leaves defects in some films, such as molecules of water, or silicon with under four anions."], "against_photoemission": "This very pair wasn't compared. In the check's Al₂O₃ on monolayer MoS₂, the insulator's conduction edge over the channel's valence edge is 0.31 eV above one group's measured value, and the barrier for holes is 0.61 eV below one group's measured value. In the check's Al₂O₃ on multilayer MoS₂, the barrier for holes is within 0.1 eV of the median of 2 series of measurements (whose values span 0.0 eV). This design may miss by another amount.", "this_stack": {"electron_barrier_ev": 2.725, "hole_barrier_ev": 2.293, "r2scan_gap_at_one_k_point_ev": 2.089}, "mean_of_all_stacks": {"electron_barrier_ev": 2.239, "hole_barrier_ev": 2.779, "percent_with_a_gap": 100.0}, "partly_crystallised": false, "strongest_bragg_peak_of_the_cations": 0.184, "closest_pair_across_without_hydrogen": {"atoms": "S–O", "angstrom": 2.99}, "hydrogens_on_no_anion": 0, "oxygens_with_two_or_more_hydrogens": 0, "quench_ps": 14.4, "structure_from_learned_potential": {"lattice_angstrom": [[11.0, 0.0, 0.0], [-5.5, 9.526, 0.0], [0.0, 0.0, 24.673]], "sites_fractional": [["Mo", 0.1654, 0.6459, 0.0552], ["S", 0.8302, 0.3105, 0.9926], ["S", 0.8322, 0.3126, 0.1188], ["Mo", 0.3325, 0.9795, 0.0565], ["S", 0.9985, 0.6452, 0.9924], ["S", 0.998, 0.6446, 0.1182], ["Mo", 0.1648, 0.145, 0.0562], ["S", 0.8311, 0.8118, 0.9933], ["S", 0.8335, 0.8129, 0.1196], ["Mo", 0.3319, 0.4761, 0.0567], ["S", 0.9977, 0.1435, 0.9926], ["S", 0.9974, 0.1446, 0.1189], ["Mo", 0.4988, 0.813, 0.0575], ["S", 0.1662, 0.4777, 0.993], ["S", 0.1645, 0.4769, 0.1169], ["Mo", 0.4984, 0.3117, 0.0563], ["S", 0.1662, 0.9789, 0.9932], ["S", 0.1648, 0.9784, 0.1193], ["Mo", 0.6667, 0.645, 0.0572], ["S", 0.332, 0.3116, 0.9932], ["S", 0.3317, 0.3107, 0.1197], ["Mo", 0.8316, 0.9784, 0.0562], ["S", 0.4979, 0.644, 0.9963], ["S", 0.4989, 0.6447, 0.1201], ["Mo", 0.6647, 0.1457, 0.0564], ["S", 0.3342, 0.8137, 0.9935], ["S", 0.3301, 0.812, 0.1196], ["Mo", 0.8315, 0.4778, 0.0555], ["S", 0.4985, 0.1455, 0.9935], ["S", 0.4986, 0.1465, 0.1194], ["Mo", 0.9986, 0.8118, 0.0559], ["S", 0.6646, 0.4788, 0.9932], ["S", 0.6663, 0.4777, 0.1194], ["Mo", 0.9965, 0.3094, 0.0553], ["S", 0.6644, 0.9785, 0.9938], ["S", 0.6665, 0.9806, 0.1198], ["O", 0.0781, 0.2665, 0.5956], ["O", 0.8048, 0.8048, 0.5912], ["O", 0.7754, 0.7124, 0.8485], ["Al", 0.3862, 0.4219, 0.7004], ["Al", 0.587, 0.6939, 0.4946], ["O", 0.5108, 0.0643, 0.2481], ["Al", 0.8879, 0.8559, 0.6539], ["O", 0.2829, 0.4871, 0.5426], ["O", 0.2122, 0.7566, 0.5206], ["Al", 0.4379, 0.8968, 0.6753], ["O", 0.056, 0.3429, 0.4114], ["Al", 0.5623, 0.7558, 0.7238], ["O", 0.462, 0.4464, 0.846], ["O", 0.4834, 0.2498, 0.3776], ["Al", 0.3206, 0.3978, 0.3293], ["O", 0.9817, 0.0438, 0.6465], ["O", 0.9559, 0.8016, 0.35], ["Hf", 0.0519, 0.6758, 0.6997], ["O", 0.9108, 0.631, 0.7599], ["O", 0.0329, 0.8403, 0.674], ["O", 0.1732, 0.0729, 0.3999], ["O", 0.8041, 0.497, 0.5477], ["Al", 0.1134, 0.4979, 0.3648], ["O", 0.2194, 0.5953, 0.4251], ["O", 0.143, 0.6588, 0.3321], ["Al", 0.6217, 0.9354, 0.406], ["Al", 0.5622, 0.2835, 0.702], ["Al", 0.6076, 0.1988, 0.3969], ["Al", 0.0455, 0.4071, 0.6065], ["O", 0.5348, 0.6975, 0.5625], ["O", 0.926, 0.5569, 0.6461], ["Al", 0.074, 0.8835, 0.3997], ["O", 0.7927, 0.1436, 0.5296], ["Al", 0.0643, 0.3831, 0.2695], ["O", 0.7517, 0.7365, 0.2853], ["O", 0.9095, 0.1436, 0.735], ["Al", 0.4584, 0.1601, 0.6113], ["O", 0.7004, 0.1614, 0.3467], ["O", 0.6898, 0.837, 0.365], ["Al", 0.1656, 0.7051, 0.453], ["O", 0.7108, 0.2783, 0.7324], ["O", 0.1994, 0.248, 0.4999], ["O", 0.5274, 0.3728, 0.4744], ["O", 0.0092, 0.7236, 0.2393], ["O", 0.0238, 0.7932, 0.5577], ["O", 0.6156, 0.7445, 0.7893], ["O", 0.1076, 0.1806, 0.8192], ["Al", 0.127, 0.6801, 0.2615], ["Al", 0.5801, 0.6166, 0.8411], ["O", 0.6442, 0.8675, 0.4723], ["Al", 0.0625, 0.1511, 0.7037], ["O", 0.2731, 0.0523, 0.5007], ["Al", 0.0026, 0.6225, 0.5383], ["Al", 0.7936, 0.4144, 0.6102], ["O", 0.1488, 0.0635, 0.7289], ["O", 0.4621, 0.5675, 0.4515], ["Al", 0.9371, 0.1681, 0.808], ["Al", 0.6656, 0.6647, 0.3472], ["Hf", 0.2433, 0.4353, 0.459], ["Al", 0.5898, 0.0264, 0.3007], ["O", 0.3094, 0.798, 0.2623], ["Al", 0.7343, 0.8549, 0.8416], ["O", 0.7413, 0.0024, 0.6217], ["O", 0.1906, 0.5423, 0.6449], ["O", 0.7054, 0.7784, 0.6817], ["Hf", 0.7328, 0.1204, 0.684], ["O", 0.4833, 0.901, 0.3531], ["O", 0.8632, 0.294, 0.6327], ["Al", 0.4978, 0.4342, 0.4084], ["O", 0.6647, 0.3702, 0.8257], ["Al", 0.6497, 0.8109, 0.6138], ["O", 0.5644, 0.0542, 0.4433], ["O", 0.9284, 0.3152, 0.8244], ["Al", 0.9345, 0.791, 0.2797], ["O", 0.3083, 0.3517, 0.3997], ["O", 0.4977, 0.5147, 0.3374], ["O", 0.2665, 0.8486, 0.6993], ["Al", 0.4828, 0.3257, 0.8094], ["O", 0.9379, 0.1066, 0.3285], ["O", 0.3525, 0.1566, 0.813], ["Al", 0.259, 0.3247, 0.5717], ["O", 0.958, 0.3727, 0.3249], ["O", 0.2947, 0.9934, 0.32], ["Hf", 0.8661, 0.4242, 0.7866], ["O", 0.7279, 0.3143, 0.4485], ["O", 0.2514, 0.224, 0.3032], ["Hf", 0.7581, 0.5116, 0.4677], ["O", 0.1961, 0.3312, 0.714], ["O", 0.0802, 0.5197, 0.2273], ["O", 0.6967, 0.9679, 0.2675], ["Al", 0.2236, 0.9897, 0.678], ["O", 0.2101, 0.8407, 0.408], ["Al", 0.9011, 0.2179, 0.3698], ["O", 0.0681, 0.2548, 0.2336], ["O", 0.5766, 0.9281, 0.7231], ["Al", 0.0709, 0.1363, 0.2783], ["Al", 0.2058, 0.4998, 0.7131], ["O", 0.8282, 0.0262, 0.8446], ["Al", 0.4241, 0.2236, 0.5134], ["O", 0.5077, 0.3901, 0.7384], ["Al", 0.2969, 0.8423, 0.3417], ["O", 0.6891, 0.5567, 0.3983], ["O", 0.0666, 0.8909, 0.8224], ["O", 0.5818, 0.7516, 0.8847], ["Al", 0.3694, 0.5989, 0.6007], ["O", 0.4631, 0.7626, 0.6444], ["O", 0.0288, 0.4847, 0.5512], ["O", 0.8108, 0.0834, 0.4198], ["O", 0.5419, 0.1739, 0.5434], ["O", 0.2165, 0.4668, 0.3132], ["Al", 0.1426, 0.0819, 0.4696], ["O", 0.9272, 0.0134, 0.528], ["Al", 0.8971, 0.829, 0.5267], ["Al", 0.3093, 0.1386, 0.3513], ["O", 0.3757, 0.4514, 0.6314], ["Al", 0.8121, 0.9254, 0.3071], ["O", 0.5441, 0.0685, 0.6487], ["O", 0.6222, 0.3348, 0.6359], ["O", 0.3892, 0.1586, 0.6816], ["O", 0.9759, 0.6182, 0.4644], ["O", 0.006, 0.9006, 0.4642], ["O", 0.7452, 0.6865, 0.4956], ["Al", 0.6641, 0.1703, 0.498], ["O", 0.2862, 0.9836, 0.608], ["Al", 0.9098, 0.1044, 0.5864], ["O", 0.369, 0.2494, 0.5772], ["Al", 0.8058, 0.0265, 0.4846], ["O", 0.3937, 0.5824, 0.7274], ["Al", 0.1756, 0.0592, 0.8002], ["O", 0.9361, 0.5742, 0.8535], ["O", 0.9683, 0.9604, 0.2612], ["Al", 0.9314, 0.723, 0.8235], ["Al", 0.2099, 0.9049, 0.5458], ["O", 0.0705, 0.5178, 0.7435], ["H", 0.1129, 0.5183, 0.1908], ["H", 0.3632, 0.8833, 0.2411], ["H", 0.4322, 0.0723, 0.2618], ["H", 0.6657, 0.9235, 0.2327], ["H", 0.6833, 0.4031, 0.8628], ["H", 0.184, 0.269, 0.8322], ["H", 0.5809, 0.745, 0.9238], ["H", 0.9598, 0.5633, 0.8901]]}, "structure_after_r2scan": {"lattice_angstrom": [[11.0, 0.0, 0.0], [-5.5, 9.526, 0.0], [0.0, 0.0, 24.673]], "sites_fractional": [["Mo", 0.092, 0.5634, 0.0589], ["S", 0.7569, 0.2294, 0.9964], ["S", 0.7594, 0.2313, 0.1235], ["Mo", 0.2582, 0.8976, 0.0596], ["S", 0.925, 0.5641, 0.9963], ["S", 0.9245, 0.5629, 0.1226], ["Mo", 0.0915, 0.0638, 0.0597], ["S", 0.759, 0.7308, 0.9974], ["S", 0.7595, 0.7304, 0.124], ["Mo", 0.2586, 0.3966, 0.0594], ["S", 0.924, 0.0622, 0.9964], ["S", 0.9259, 0.0649, 0.1236], ["Mo", 0.4247, 0.73, 0.0606], ["S", 0.0917, 0.3961, 0.9957], ["S", 0.0913, 0.3955, 0.1214], ["Mo", 0.4246, 0.2302, 0.0596], ["S", 0.0916, 0.8972, 0.9963], ["S", 0.0922, 0.8982, 0.1233], ["Mo", 0.5921, 0.5638, 0.0604], ["S", 0.2581, 0.2299, 0.9961], ["S", 0.2582, 0.2304, 0.1231], ["Mo", 0.7592, 0.8974, 0.0608], ["S", 0.4258, 0.5644, 0.997], ["S", 0.4243, 0.5624, 0.1236], ["Mo", 0.5913, 0.0649, 0.0608], ["S", 0.2598, 0.7311, 0.9964], ["S", 0.2571, 0.7304, 0.1228], ["Mo", 0.7581, 0.3965, 0.0595], ["S", 0.4255, 0.0641, 0.9965], ["S", 0.4234, 0.064, 0.1234], ["Mo", 0.9259, 0.7312, 0.0601], ["S", 0.5916, 0.3976, 0.9964], ["S", 0.5917, 0.3962, 0.1232], ["Mo", 0.9243, 0.2294, 0.0592], ["S", 0.5917, 0.8984, 0.9985], ["S", 0.5918, 0.8977, 0.1242], ["O", 0.0973, 0.2867, 0.5941], ["O", 0.8235, 0.8263, 0.591], ["O", 0.7921, 0.7321, 0.847], ["Al", 0.4047, 0.4433, 0.6994], ["Al", 0.6062, 0.7153, 0.4934], ["O", 0.5402, 0.0926, 0.2453], ["Al", 0.9056, 0.8765, 0.6538], ["O", 0.3013, 0.5077, 0.5415], ["O", 0.231, 0.7764, 0.5198], ["Al", 0.4565, 0.9167, 0.6746], ["O", 0.0767, 0.3643, 0.4092], ["Al", 0.5801, 0.7761, 0.7245], ["O", 0.4782, 0.4648, 0.8462], ["O", 0.5052, 0.2735, 0.3768], ["Al", 0.3412, 0.4192, 0.3277], ["O", 0.0006, 0.0646, 0.6458], ["O", 0.9816, 0.8192, 0.3481], ["Hf", 0.0699, 0.6966, 0.6989], ["O", 0.9287, 0.6514, 0.759], ["O", 0.051, 0.8608, 0.6734], ["O", 0.1941, 0.0925, 0.3985], ["O", 0.8225, 0.5193, 0.547], ["Al", 0.1347, 0.5192, 0.3628], ["O", 0.2401, 0.6162, 0.4237], ["O", 0.1675, 0.6819, 0.3309], ["Al", 0.6438, 0.9579, 0.4045], ["Al", 0.5809, 0.3053, 0.7011], ["Al", 0.6291, 0.2218, 0.396], ["Al", 0.0645, 0.4269, 0.6052], ["O", 0.554, 0.7194, 0.5614], ["O", 0.9434, 0.5771, 0.6459], ["Al", 0.0939, 0.9029, 0.3991], ["O", 0.8119, 0.1644, 0.5286], ["Al", 0.0863, 0.4032, 0.2667], ["O", 0.7734, 0.7565, 0.2845], ["O", 0.927, 0.1628, 0.7341], ["Al", 0.4772, 0.1809, 0.6104], ["O", 0.7219, 0.1839, 0.3457], ["O", 0.7111, 0.8594, 0.3631], ["Al", 0.1854, 0.7252, 0.452], ["O", 0.7283, 0.2986, 0.7314], ["O", 0.2191, 0.2681, 0.4984], ["O", 0.5467, 0.394, 0.4736], ["O", 0.0281, 0.7393, 0.2375], ["O", 0.0427, 0.8137, 0.5565], ["O", 0.6252, 0.7638, 0.7914], ["O", 0.1227, 0.1997, 0.8182], ["Al", 0.1513, 0.7034, 0.2607], ["Al", 0.5969, 0.6346, 0.842], ["O", 0.664, 0.8888, 0.4707], ["Al", 0.0811, 0.1716, 0.703], ["O", 0.2919, 0.0726, 0.5], ["Al", 0.0212, 0.6432, 0.5374], ["Al", 0.8128, 0.4357, 0.6091], ["O", 0.1672, 0.0838, 0.7282], ["O", 0.4818, 0.5881, 0.4504], ["Al", 0.9521, 0.1871, 0.8072], ["Al", 0.685, 0.6862, 0.3462], ["Hf", 0.2633, 0.4556, 0.4575], ["Al", 0.6115, 0.0499, 0.2993], ["O", 0.3326, 0.8219, 0.2603], ["Al", 0.7485, 0.8733, 0.8423], ["O", 0.76, 0.023, 0.621], ["O", 0.2089, 0.5624, 0.6437], ["O", 0.723, 0.7987, 0.682], ["Hf", 0.7505, 0.1407, 0.6831], ["O", 0.506, 0.9236, 0.3517], ["O", 0.8824, 0.3147, 0.6322], ["Al", 0.518, 0.4552, 0.4072], ["O", 0.6809, 0.3883, 0.8249], ["Al", 0.6677, 0.8312, 0.6134], ["O", 0.5859, 0.077, 0.4419], ["O", 0.9431, 0.3342, 0.8234], ["Al", 0.9555, 0.8094, 0.2785], ["O", 0.3284, 0.3726, 0.3979], ["O", 0.5181, 0.5363, 0.3357], ["O", 0.2854, 0.8697, 0.6989], ["Al", 0.4993, 0.3452, 0.809], ["O", 0.9579, 0.1256, 0.3271], ["O", 0.3688, 0.1763, 0.8133], ["Al", 0.2788, 0.346, 0.5705], ["O", 0.9797, 0.3923, 0.3225], ["O", 0.3218, 0.018, 0.3191], ["Hf", 0.8836, 0.4445, 0.7854], ["O", 0.7484, 0.3368, 0.4478], ["O", 0.2716, 0.2446, 0.302], ["Hf", 0.777, 0.5338, 0.467], ["O", 0.2143, 0.3518, 0.7126], ["O", 0.105, 0.5431, 0.2251], ["O", 0.7169, 0.9895, 0.2657], ["Al", 0.2424, 0.0101, 0.6774], ["O", 0.2316, 0.8621, 0.4073], ["Al", 0.9221, 0.2386, 0.3681], ["O", 0.0853, 0.2709, 0.2318], ["O", 0.5951, 0.9484, 0.7224], ["Al", 0.091, 0.1551, 0.2772], ["Al", 0.2236, 0.5205, 0.7122], ["O", 0.8418, 0.0448, 0.8437], ["Al", 0.4428, 0.2444, 0.5123], ["O", 0.5254, 0.4106, 0.738], ["Al", 0.3197, 0.8658, 0.3412], ["O", 0.7092, 0.5797, 0.3974], ["O", 0.0828, 0.9107, 0.8213], ["O", 0.6009, 0.7664, 0.8881], ["Al", 0.3886, 0.62, 0.5994], ["O", 0.4812, 0.7831, 0.6432], ["O", 0.0448, 0.5042, 0.5506], ["O", 0.8325, 0.105, 0.4185], ["O", 0.5604, 0.1944, 0.5424], ["O", 0.2375, 0.4882, 0.3103], ["Al", 0.1623, 0.1021, 0.4681], ["O", 0.9454, 0.0334, 0.5274], ["Al", 0.9159, 0.8501, 0.5262], ["Al", 0.3311, 0.1607, 0.3504], ["O", 0.3961, 0.4735, 0.6303], ["Al", 0.8318, 0.9451, 0.3046], ["O", 0.5621, 0.0883, 0.6479], ["O", 0.6413, 0.3551, 0.635], ["O", 0.408, 0.18, 0.6808], ["O", 0.9956, 0.6393, 0.4631], ["O", 0.0247, 0.9213, 0.463], ["O", 0.7641, 0.7079, 0.4952], ["Al", 0.684, 0.1923, 0.4972], ["O", 0.3038, 0.0046, 0.6072], ["Al", 0.9288, 0.1242, 0.5858], ["O", 0.3879, 0.2702, 0.5761], ["Al", 0.8259, 0.048, 0.4835], ["O", 0.4114, 0.6031, 0.7265], ["Al", 0.1927, 0.0794, 0.7996], ["O", 0.9544, 0.595, 0.8526], ["O", 0.9903, 0.9792, 0.2599], ["Al", 0.9482, 0.7425, 0.8224], ["Al", 0.2289, 0.9252, 0.545], ["O", 0.0877, 0.5373, 0.7424], ["H", 0.0344, 0.524, 0.1978], ["H", 0.3857, 0.9066, 0.239], ["H", 0.4628, 0.1046, 0.2571], ["H", 0.6889, 0.9541, 0.2294], ["H", 0.6974, 0.4107, 0.863], ["H", 0.1984, 0.2876, 0.8318], ["H", 0.6088, 0.7666, 0.9269], ["H", 0.9682, 0.5787, 0.8899]]}, "definitions": "The barrier for holes is the channel's valence edge less the insulator's, and that for electrons is the insulator's conduction edge less the channel's. By our own rule, the glass's valence edge passes over one filled level for every 20 anions, which in oxides usually puts it 0.2 to 0.7 eV under the highest, and with nitrogen can put it further. Its conduction edge passes over up to as many empty levels that are spread over fewer than ten atoms.", "run_times": ["r²SCAN and HSE06 on the channel in our DFT code, 2 runs (3 to 12 atoms): 8 to 30 s each on 16 vCPUs (AMD EPYC, Intel Xeon).", "melt, quench and vibrations of the glass with PET-MAD, 6 runs (120 atoms): 1,011 to 3,952 s each on 4 vCPUs (AMD EPYC, Intel Xeon).", "r²SCAN relaxation of the glass in our DFT code, 6 runs (120 atoms): 106 to 282 s each on 16 vCPUs (AMD EPYC, Intel Xeon).", "levels of the glass in our DFT code, once with HSE06 and twice with dielectric-dependent PBE0, 6 runs (120 atoms): 231 to 403 s each on 16 vCPUs (AMD EPYC, Intel Xeon).", "melt and quench of the film with PET-MAD, 16 runs (142 atoms): 1,057 to 2,315 s each on 4 vCPUs (AMD EPYC, Intel Xeon).", "relaxation of the sheet on the film with PET-MAD and D3, 16 runs (178 atoms): 327 to 498 s each on 4 vCPUs (Intel Xeon).", "r²SCAN+rVV10 relaxation of the stack in our DFT code, 16 runs (178 atoms): 44 to 148 s each on 16 vCPUs (AMD EPYC, Intel Xeon)."]}